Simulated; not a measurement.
{"formula": "Cu2CdGeSe3S", "space_group": "Cm", "property": "self-trapping of a carrier as a small polaron", "of": {"carrier": "hole"}, "method": {"name": "r²SCAN supercell at one k-point, searched from several distortions in PBEsol, with the carrier's self-interaction avoided by taking its energy from an orbital of the distorted, neutral cell and its forces from a run with a twentieth of it", "program": "VASP 6.6.1, with our DFT code for the permittivities", "known_error": "In 34 cases in oxides and halides, of which only three were free holes, it agreed with measurement on whether a carrier traps itself."}, "notes": ["A starting distortion around a single atom was calculated for Cu, Se and S, and for no other element.", "Only a few of the crystal's bonds and sites were distorted, so a trap elsewhere isn't ruled out.", "The remaining notes are on the crystal's structure and ground state.", "r²SCAN puts Cu's and Ag's filled d levels too high, so such a compound's gap is typically 0.6 to 1.1 eV too narrow, and can close."], "structure": {"cell": {"a": 8.054, "b": 8.074, "c": 6.76, "beta": 126.05}, "sites": [["Cu", "4b", 0, 0.2356, 0], ["Cd", "2a", 0.4869, 0, 0.4781], ["Ge", "2a", 0.9993, 0, 0.4831], ["Se", "2a", 0.6307, 0, 0.2102], ["Se", "4b", 0.1311, 0.2315, 0.757], ["S", "2a", 0.0929, 0, 0.2239]], "relaxed_in": "r²SCAN", "starting_structure": "a calculated one from the Open Quantum Materials Database"}, "values": {"trapping_energy_eV": 0.0}, "ground_state": {"method": "r²SCAN", "program": "our DFT code", "energy_above_hull_meV_per_atom": 9, "magnetic_order": "none"}, "notes_on_the_results": {"notes": ["The supercell has 48 atoms, and its images lie 10.5 Å apart. In that cell, at one mean-value k-point, away from Γ, VASP relaxed seven starting distortions with PBEsol, in which none bound the hole, and then the likeliest of them with r²SCAN. In r²SCAN, at that k-point, the undistorted cell's highest filled orbital is 61% on Cu, 28% on Se and 7% on S, counting only what lies within spheres about the atoms.", "No self-trapped hole was found. From the likeliest starting structure it spread too far to count as localised in both functionals, even when the forces that it exerts on the atoms were artificially increased. So the trapping energy is given as 0. A large polaron, wider than the cell, isn't ruled out."]}, "run_times": {"this_property": ["Our DFT code, r²SCAN single point (8 atoms, 60 k-points): 16 s on 4 vCPUs (Intel Xeon Platinum 8175M).", "Our DFT code, r²SCAN DFPT permittivity and Born charges with their ground state (8 atoms, 48 k-points): 2.5 min on 16 vCPUs (AMD EPYC).", "Our DFT code, r²SCAN DFPT Γ-point phonons with their ground state (8 atoms, 48 k-points): 15 min on 16 vCPUs (AMD EPYC)."]}}